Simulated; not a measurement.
{"formula": "LiAgSc2Se4", "space_group": "P2/m", "property": "effective masses", "method": {"name": "r²SCAN without spin–orbit coupling or phonons, as the bare bands' conductivity masses, averaged over each edge's carriers at 300 K", "program": "The DFT code and BoltzTraP2 26.3.1", "known_error": "In our tests against HSE06 with spin–orbit coupling, r²SCAN's mean masses were 8% off for the electrons of 12 semiconductors and 13% off for the holes of nine, which were mostly too light."}, "notes": ["A carrier's mass is the harmonic mean over directions.", "The distance to the next band is the least at one k-point, among the states within 0.1 eV of the edge.", "Coordinates of k are in the reciprocal axes of the conventional cell.", "The remaining notes are on the crystal's structure and ground state.", "r²SCAN puts Cu's and Ag's filled d levels too high, so such a compound's gap is typically 0.6 to 1.1 eV too narrow, and can close."], "structure": {"cell": {"a": 6.751, "b": 3.902, "c": 6.903, "beta": 109.06}, "sites": [["Li", "1a", 0, 0, 0], ["Ag", "1e", 0.5, 0.5, 0], ["Sc", "1f", 0, 0.5, 0.5], ["Sc", "1g", 0.5, 0, 0.5], ["Se", "2m", 0.242, 0, 0.7331], ["Se", "2n", 0.2525, 0.5, 0.2651]], "relaxed_in": "r²SCAN", "starting_structure": "a calculated one from the Alexandria database"}, "values": {"electron_mass_mₑ": 0.93, "electron_masses_by_direction_mₑ": {"at 19° from a": 0.79, "along b": 0.87, "at 19° from the normal to the ab plane": 1.2}, "electron_density_of_states_mass_mₑ": 1.1, "effective_density_of_conduction_states_at_300_K_per_cm3": 2.8e+19, "conduction_bottom_at": "zone-boundary point k = (0.5, 0.5, −0.5)", "distance_to_the_next_conduction_band_eV": 0.07, "hole_mass_mₑ": 0.42, "hole_masses_by_direction_mₑ": {"at 13° from a": 0.23, "along b": 0.54, "at 13° from the normal to the ab plane": 1.1}, "hole_density_of_states_mass_mₑ": 0.61, "effective_density_of_valence_states_at_300_K_per_cm3": 1.2e+19, "valence_top_at": "zone-boundary point k = (0, 0, 0.5)", "distance_to_the_next_valence_band_eV": 0.01}, "ground_state": {"method": "r²SCAN", "program": "dft", "energy_above_hull_meV_per_atom": 21, "magnetic_order": "none"}, "run_times": {"this_property": ["r²SCAN single point with band energies (8 atoms, 54 k-points, bands at 100 k-points): 16 s on 4 vCPUs (Intel Xeon).", "r²SCAN single point with band energies, 4 runs (8 atoms, 54 k-points): from 10 s (bands at 267 k-points) to 13 s (bands at 320 k-points) on 16 vCPUs, summing to 45 s.", "BoltzTraP2, band interpolation and Boltzmann transport (8 atoms, 4 bands, 614 irreducible k-points): 9 s on 4 vCPUs (AMD EPYC).", "Together these used 14 vCPU-minutes."]}}